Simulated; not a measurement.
{"step": "Si–H + H′₂ → Si–H′ + HH′", "site": "a dangling bond on Si, backed by three Si", "place": "1.0 Å into the Si from interface 2, Si(001) under Si₂N₂O", "stack": "Si₂N₂O on Si(001)", "series": ["a molecule that takes the H off one passivated site (at H120, a dangling bond on Si, backed by three Si) in a stack of Si₂N₂O on Si(001), by the molecule", "the step X–H + H′₂ → X–H′ + HH′ (X is the site's own atom), at the dangling bonds in a stack of Si₂N₂O on Si(001)"], "model": "The clean cell has 244 atoms and is 11.5 × 11.5 Å in the plane. It repeats 18 Å of Si and 10 Å of amorphous Si₂N₂O, with no vacuum. In the plane the Si has r²SCAN's lattice constant (a = 5.444 Å). The film is one small, fully bonded network of about 2.9 g/cm³, which stands in for the glass. The channel's atoms with one, two and three bonds to O or N number 2, 6 and 1 at interface 1, and 2, 6 and 1 at interface 2. The cell is one of 48 networks that were annealed by switching bonds under a model of springs, with eight H atoms on chosen sorts of site. The learned potential PET-MAD relaxed the lowest, and r²SCAN chose among eight for a low energy, a clean gap, a small field in the channel and a usual density. The first choice broke bonds as it aged, and this is a later one. The cell was aged until 47 anneals and pushes with PET-MAD proposed nothing that r²SCAN put 0.01 eV lower. r²SCAN then relaxed its atoms and its period. A real interface has many local structures, and this is only one.", "method": "Plane-wave PAW DFT in our DFT code, with waves that fade out about a cutoff of 510 eV and end at 561, the one k-point (¼, ¼, ¼) and 0.01 eV of Gaussian smearing. A model of springs sketched routes for this step, with its possible partners and the sides from which they meet. A learned potential followed those, and proposed 2 routes. The meta-GGA r²SCAN took a single point at each one's top, and relaxed the ends of each, with all atoms free in a fixed lattice. It ran a climbing-image nudged elastic band of five inner images on 2 of them, and the one with about the lowest top is given, with a preference for the named bonds and for low ends. The screened hybrid HSE06 then relaxed that route's ends and band again. The values in the double range-separated hybrid HISS are single points on HSE06's structures. The values in r²SCAN+rVV10 and the GGA RPBE are single points on r²SCAN's structures. The periodic images of each stage's fitted dipole are removed by this study's own model of layered dielectrics. Every functional's start, top and end were solved with a search for lower electronic states. This is one step at one site of one model, and another mechanism can be lower. The energies have no vibrations, tunnelling or temperature.", "known_errors": "Against 10 measured activation energies of H₂'s reaction with dangling bonds and of the H's loss, with zero-point terms, HSE06 was 0.35 eV off on average (16% of their size). That missed our marks, but beat predicting no change between like cases. The others' mean misses were: HISS 0.36 eV (17%), r²SCAN 0.39 eV (18%). At the Si and Ge of a channel, its barriers counted from H₂ in the gas were on average 0.33 eV too low (21%), and its energies to free an H atom 0.48 eV too high (18%). Some of the measured barriers count from H₂ dissolved in the oxide, which could move that first error by 0.1 eV (6%) either way. Those are all in Si, SiGe, SiC or SiO₂, and no other material's, passivant's or step's energy was checked. In 162 cases drawn at random, a wider search from another seed found a top over 0.1 eV lower in r²SCAN for 11, by up to 1.05 eV (65% of its barrier). In 124 cases, VASP's r²SCAN barrier on the same structures differed by 0.01 eV on average (0.9%).", "conventions": "The reaction energy is the end's less the start's. Each is this route's own local minimum, with the reactants or the products side by side, and their lowest form can lie well under it. Atoms keep their numbers in the clean stack, but for added ones and the site's own H, which follow those, and z runs across the layers. Each near atom is given in one periodic image, so a bond may cross the cell's edge. An IAO charge is an atom's charge in our DFT code's intrinsic atomic orbitals.", "bonds_in_HSE06": {"broken": ["Si8–H245", "H246–H247"], "formed": ["Si8–H246", "H245–H247"]}, "barrier_eV": {"HSE06": 1.89, "HISS": 2.05, "r²SCAN": 1.86, "r²SCAN+rVV10": 1.85, "RPBE": 1.7}, "reverse_barrier_eV": {"HSE06": 1.89, "HISS": 2.05, "r²SCAN": 1.86, "r²SCAN+rVV10": 1.85, "RPBE": 1.7}, "reaction_energy_eV": {"HSE06": 0.0, "HISS": 0.0, "r²SCAN": 0.0, "r²SCAN+rVV10": 0.0, "RPBE": 0.0}, "eV over the neutral passivated site alone and H₂ in the gas": {"start": {"HSE06": 0.82, "HISS": 0.81, "r²SCAN": 0.8, "r²SCAN+rVV10": 0.69, "RPBE": 1.09}, "top": {"HSE06": 2.7, "HISS": 2.86, "r²SCAN": 2.66, "r²SCAN+rVV10": 2.54, "RPBE": 2.8}, "end": {"HSE06": 0.82, "HISS": 0.81, "r²SCAN": 0.8, "r²SCAN+rVV10": 0.69, "RPBE": 1.09}}, "agreement_of_the_functionals": {"spread_of_the_barrier": "0.35 eV, or 19% of HSE06's barrier", "all_give_the_reaction_energy_one_sign": true}, "paths": {"HSE06": {"distance_along_it_angstrom": [0.0, 0.82, 2.41, 3.49, 4.62, 5.5, 6.44], "uncorrected_energy_eV": [0.0, 0.25, 1.93, 0.59, 0.0, 0.03, 0.0], "lengths_angstrom": {"Si8–H245": [1.47, 1.48, 1.81, 2.08, 2.47, 2.53, 2.52], "Si8–H246": [2.52, 2.22, 1.76, 1.51, 1.47, 1.47, 1.47], "H245–H247": [2.32, 2.25, 1.98, 0.8, 0.74, 0.74, 0.74], "H246–H247": [0.74, 0.75, 2.24, 2.09, 2.34, 2.0, 2.32]}}, "r²SCAN": {"distance_along_it_angstrom": [0.0, 0.96, 1.95, 3.54, 5.03, 6.03, 7.09], "uncorrected_energy_eV": [0.0, 0.04, 0.24, 1.89, 0.06, 0.01, 0.0], "lengths_angstrom": {"Si8–H245": [1.47, 1.47, 1.48, 1.82, 2.38, 2.63, 2.56], "Si8–H246": [2.54, 2.51, 2.21, 1.76, 1.47, 1.47, 1.47], "H245–H247": [2.32, 2.09, 2.25, 1.99, 0.74, 0.74, 0.74], "H246–H247": [0.74, 0.74, 0.75, 2.26, 2.31, 2.01, 2.31]}}}, "hydrogen's_vibrations_in_r²SCAN": {"moving_atoms_with_all_others_held": ["H245", "H246", "H247"], "harmonic_modes_per_cm": {"start": [187, 339, 525, 620, 650, 685, 900, 2256, 4404], "top": ["569i", 281, 409, 878, 884, 1102, 1194, 1971, 3580], "end": [200, 345, 531, 620, 650, 688, 900, 2258, 4404]}, "zero_point_energy_to_add_eV": {"barrier": {"H": -0.017, "D": -0.012}, "reverse_barrier": {"H": -0.018, "D": -0.013}, "reaction_energy": {"H": 0.002, "D": 0.001}}}, "rates": {"about": "Estimates as (kT/h) exp(−barrier/kT), with any zero-point term above, and with no entropy or tunnelling. They are for atoms that already lie as at that end, so the supply of a reactant isn't in them. A barrier under 0.15 eV has none, nor has a path with no top between its ends, or an end that is held or that lies over a dip. The isotope ratio is from the harmonic partition functions of the modes above. An error of 0.1 eV is a factor of 18 at 125 °C, and of 6 at 400 °C.", "forward at 125 °C": {"log10_per_second": {"HSE06": -10.8, "HISS": -12.8, "r²SCAN": -10.4, "r²SCAN+rVV10": -10.3, "RPBE": -8.4}, "spread_in_decades": 4.4, "rate_over_that_with_D_for_every_moving_H": 1.7}, "forward at 400 °C": {"log10_per_second": {"HSE06": -0.9, "HISS": -2.1, "r²SCAN": -0.7, "r²SCAN+rVV10": -0.6, "RPBE": 0.5}, "spread_in_decades": 2.6, "rate_over_that_with_D_for_every_moving_H": 1.7}, "reverse at 125 °C": {"log10_per_second": {"HSE06": -10.8, "HISS": -12.8, "r²SCAN": -10.4, "r²SCAN+rVV10": -10.3, "RPBE": -8.4}, "spread_in_decades": 4.4, "rate_over_that_with_D_for_every_moving_H": 1.7}, "reverse at 400 °C": {"log10_per_second": {"HSE06": -0.9, "HISS": -2.1, "r²SCAN": -0.6, "r²SCAN+rVV10": -0.6, "RPBE": 0.6}, "spread_in_decades": 2.7, "rate_over_that_with_D_for_every_moving_H": 1.7}}, "electrons_in_HSE06": {"gap of Si, eV": 1.13, "start": {"iao_charges": {"H245": -0.1, "H246": 0.02, "H247": 0.02, "Si8": 0.12}}, "top": {"iao_charges": {"H245": 0.16, "H246": 0.09, "H247": -0.29, "Si8": 0.21}}, "end": {"iao_charges": {"H245": 0.02, "H246": -0.1, "H247": 0.02, "Si8": 0.12}}}, "ends_in_HSE06": {"start": [{"atom": "H245", "bonds_angstrom": {"Si8": 1.472}}, {"atom": "H246", "bonds_angstrom": {"H247": 0.743}}, {"atom": "H247", "bonds_angstrom": {"H246": 0.743}}, {"atom": "Si8", "bonds_angstrom": {"H245": 1.472, "Si16": 2.342, "Si17": 2.376, "Si2": 2.472}, "bond_angles_degrees": [103.6, 109.0, 109.3, 109.4, 111.5, 114.0]}], "end": [{"atom": "H245", "bonds_angstrom": {"H247": 0.743}}, {"atom": "H246", "bonds_angstrom": {"Si8": 1.471}}, {"atom": "H247", "bonds_angstrom": {"H245": 0.743}}, {"atom": "Si8", "bonds_angstrom": {"H246": 1.471, "Si16": 2.342, "Si17": 2.377, "Si2": 2.472}, "bond_angles_degrees": [103.6, 109.0, 109.2, 109.4, 111.5, 114.0]}]}, "near_atoms_in_HSE06_angstrom": {"start": {"H247": [-0.4, -0.4, 0.2], "Si192": [1.66, -0.1, -0.92], "H245": [-1.63, 1.37, 1.06], "H246": [-0.31, 0.33, 0.11], "N152": [1.0, -1.68, -1.06], "N144": [2.09, 0.59, 0.63], "N160": [1.0, 1.14, -1.92], "O244": [-2.59, -0.34, -0.5], "Si194": [0.97, -2.66, 0.51], "N149": [-0.91, -0.52, -2.76], "Si2": [1.4, 0.98, 2.2], "Si8": [-1.06, 1.11, 2.39], "Si205": [-2.24, -1.08, -1.9], "Si202": [-0.14, -1.95, -2.4], "N130": [-0.63, -2.93, 0.93], "N163": [-1.56, -2.66, -1.73], "O242": [-1.01, 3.48, -0.45], "Si208": [-3.77, 0.73, -0.16], "Si17": [-1.88, -0.87, 3.42], "Si181": [-2.21, 3.04, -1.47], "O226": [-3.34, 2.2, -0.65], "O240": [-4.18, 0.73, 1.4], "Si16": [-1.73, 2.97, 3.65]}, "top, those over 0.1 Å from the start": {"H247": [0.0, 0.0, 0.0], "Si192": [1.35, 0.01, -0.72], "H245": [-1.04, 1.43, 0.87], "H246": [-1.69, 1.02, 1.07], "N144": [2.15, 0.7, 0.7], "N160": [1.0, 1.26, -1.9], "Si2": [1.55, 1.01, 2.27], "Si8": [-0.88, 1.05, 2.63]}, "end, those over 0.1 Å from the start": {"H245": [-0.31, 0.34, 0.11], "H246": [-1.63, 1.38, 1.06]}}, "other_routes_in_r²SCAN": ["Its top lies 0.00 eV over the given one's, and in it N152–Si209 also breaks."], "run_times": ["r²SCAN relaxation in our DFT code (244 atoms): 43 s on 16 vCPUs (AMD EPYC).", "r²SCAN single point with a search for lower states in our DFT code, 4 runs (244 to 246 atoms): 87 to 317 s each on 16 vCPUs (AMD EPYC, Intel Xeon).", "sketches of the reaction's routes from a model of springs: 3 s on 2 vCPUs (AMD EPYC).", "searches for saddles and their ends with a learned potential, and not DFT (246 atoms): 44 s on one shared H100.", "r²SCAN single point in our DFT code, 2 runs (246 atoms): 47 to 57 s each on 16 vCPUs (Intel Xeon 6975P-C).", "r²SCAN relaxation of a reaction's end in our DFT code, 4 runs (246 atoms): 128 to 301 s each on 16 vCPUs (AMD EPYC, Intel Xeon).", "r²SCAN elastic band in our DFT code, 2 runs (246 atoms): 1,665 to 1,975 s each on 16 vCPUs (Intel Xeon).", "HSE06 relaxation in our DFT code (244 atoms): 251 s on 16 vCPUs (AMD EPYC).", "HSE06 single point with a search for lower states in our DFT code (244 atoms): 364 s on 32 vCPUs (AMD EPYC).", "HSE06 relaxation of a reaction's end in our DFT code, 2 runs (246 atoms): 16 s each on one H100.", "HSE06 elastic band in our DFT code (246 atoms): 116 s on one H100.", "HSE06 single point with a search for lower states in our DFT code, 3 runs (246 atoms): 30 to 33 s each on one H100.", "HISS single point with a search for lower states in our DFT code, 3 runs (246 atoms): 43 to 45 s each on one H100.", "HISS single point with a search for lower states in our DFT code (244 atoms): 365 s on 32 vCPUs (AMD EPYC).", "RPBE single point with a search for lower states in our DFT code, 4 runs (244 to 246 atoms): 56 to 92 s each on 16 vCPUs (AMD EPYC, AMD EPYC 9R45, Intel Xeon).", "r²SCAN+rVV10 single point with a search for lower states in our DFT code, 4 runs (244 to 246 atoms): 101 to 634 s each on 16 vCPUs (AMD EPYC, Intel Xeon).", "r²SCAN displacements of hydrogen in our DFT code, 3 runs (246 atoms): 580 to 1,578 s each on 16 vCPUs (Intel Xeon, Intel Xeon 6975P-C)."]}